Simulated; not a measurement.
{"formula": "Tl2CuNbS4", "space_group": "Fddd", "property": "orbital make-up of the electronic states", "method": {"name": "r²SCAN+rVV10, with Löwdin's projections of the states", "program": "our DFT code", "known_error": "In our tests on 61 crystals, our DFT code and VASP agreed within 0.05 eV on a centre and 1 point on a share nine times in ten, but another choice of orbitals often changes a share by 10 to 60% of itself, and typically moves a centre by 0.1 eV, or by 0.3 for an early metal's d and 0.7 for a metal's p."}, "notes": ["Our DFT code projects the states on free atoms' orbitals, made orthogonal by Löwdin's method, and our own script averages over energy, so counts and shares are approximate.", "A shell's centre is the mean energy of the middle 80% of its filled states, over all its element's atoms, and its marks are the means around their 10% and 90% points. Its count includes its share of the bonds, so a formally empty shell has one too.", "Energies are from the valence-band top, and states are counted down to −12 eV, or −17 for Tl 6s, Tl 6p, Nb 4d and S 3p. A shell may have gaps between its marks, so its centre is a mean and needn't be a level. Weight in a distant band can pull a mark far out, and the centre too.", "The shares of the highest filled and the lowest empty state are means over any states that are degenerate with them. Those within 0.3 eV can differ, since a flatter band nearby can outweigh that state.", "The rest of the states lies in shells that aren't named, such as most elements' outer s, or in no orbital, as between the atoms. Most metals' empty p shells aren't projected on, so their neighbours' counts and shares take in part of that weight.", "These states are calculated without spin–orbit coupling, which would split Tl 6p.", "The remaining notes are on the crystal's structure and ground state.", "r²SCAN+rVV10 puts Cu's and Ag's filled d levels too high, so such a compound's gap is typically 0.6 to 1.1 eV too narrow, and can close."], "values": {"filled_shells": {"Tl 6s": {"electrons_per_atom": 1.9, "centre_eV": -4.3, "lower_mark_eV": -5.7, "upper_mark_eV": -1.5}, "Tl 6p": {"electrons_per_atom": 0.8, "centre_eV": null, "lower_mark_eV": null, "upper_mark_eV": -0.9}, "Cu 3d": {"electrons_per_atom": 9.6, "centre_eV": -1.98, "lower_mark_eV": -3.5, "upper_mark_eV": -0.5}, "Nb 4d": {"electrons_per_atom": 4.0, "centre_eV": null, "lower_mark_eV": null, "upper_mark_eV": -1.2}, "S 3p": {"electrons_per_atom": 4.5, "centre_eV": -2.48, "lower_mark_eV": -4.5, "upper_mark_eV": -0.6}}, "shares_within_0.3_eV_of_the_valence_band_top_percent": {"S 3p": 59, "Cu 3d": 30, "Tl 6s": 4, "Tl 6p": 3, "Nb 4d": 2, "the rest": 2}, "shares_within_0.3_eV_of_the_conduction_band_bottom_percent": {"Nb 4d": 46, "Tl 6p": 29, "S 3p": 17, "Cu 3d": 3, "the rest": 6}, "shares_of_the_highest_filled_state_percent": {"S 3p": 63, "Cu 3d": 29, "Tl 6s": 4, "Nb 4d": 2, "Tl 6p": 1, "the rest": 2}, "shares_of_the_lowest_empty_state_percent": {"Nb 4d": 44, "Tl 6p": 34, "S 3p": 15, "Cu 3d": 3, "the rest": 4}}, "structure": {"origin_choice": 2, "cell": {"a": 5.549, "b": 12.903, "c": 22.633}, "sites": [["Tl", "16g", 0.125, 0.125, 0.447], ["Cu", "8a", 0.125, 0.125, 0.125], ["Nb", "8b", 0.125, 0.125, 0.625], ["S", "32h", 0.1191, 0.274, 0.9324]], "relaxed_in": "r²SCAN+rVV10", "starting_structure": "a calculated one, made by putting other elements into a structure from the Materials Project or the Crystallography Open Database and relaxing it with the learned potential PET-OMat"}, "ground_state": {"method": "r²SCAN+rVV10", "program": "our DFT code", "energy_above_hull_meV_per_atom": 7, "magnetic_order": "none"}, "notes_on_the_results": {"notes": ["Part of Tl 6p lies far down, among the s bands, which pull its lower mark down to −12.5 eV, and can pull its centre too, which comes out at −4.45 eV, so neither is given as a value.", "Part of Nb 4d lies far down, among the s bands, which pull its lower mark down to −9.0 eV, and can pull its centre too, which comes out at −3.18 eV, so neither is given as a value."]}, "run_times": {"this_property": ["Our DFT code, r²SCAN+rVV10 single point with density of states (16 atoms, 5×5×5 k-mesh, 11×11×11 k-mesh for the density of states): 48 s on 16 vCPUs (AMD EPYC)."]}}